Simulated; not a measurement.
{"formula": "Bi2MnSe4", "space_group": "Fd-3m", "property": "magnetocrystalline anisotropy and orbital moments", "method": {"name": "r²SCAN with spin–orbit coupling, by second variation with a local stand-in for r²SCAN's exchange–correlation kernel in the spins' response", "program": "dft", "known_error": "We haven't tested its orbital moments against measurements."}, "notes": ["The crystal and its order are cubic, so to second order in the coupling no direction is favoured. The fourth-order constant that is left isn't calculated.", "Orbital moments are means over a site's atoms, within atomic spheres, in second variation, and positive where parallel to the atom's spin.", "The finest k-mesh has 27 points, with 217 empty bands and a smearing of 0.05 eV.", "The remaining notes are on the crystal's structure and ground state.", "Without spin–orbit coupling, the gap in r²SCAN+rVV10 of a compound of Pb, Bi or Po can be far wider than the real one, as it is in PbTe and Bi₂Te₃.", "With spin–orbit coupling a gap in r²SCAN+rVV10 is usually too narrow, so it needn't be nearer the real one than the gap without.", "r²SCAN+rVV10 can choose the wrong magnetic order, or give one to a crystal that really has none."], "caution": "The crystal's structure or ground state is in some doubt; see the notes after the results.", "values": {"anisotropy_constant_MJ_per_m3": null, "orbital_moments_μB": {"spins along a": {"Mn": 0.01}}}, "structure": {"origin_choice": 2, "cell": {"a": 11.712}, "sites": [["Bi", "16c", 0, 0, 0], ["Mn", "8b", 0.375, 0.375, 0.375], ["Se", "32e", 0.25, 0.25, 0.25]], "relaxed_in": "r²SCAN+rVV10", "starting_structure": "a calculated one from the Alexandria database"}, "ground_state": {"method": "r²SCAN+rVV10", "program": "dft", "energy_above_hull_meV_per_atom": 51, "magnetic_order": "antiferromagnetic"}, "notes_on_the_results": {"notes": ["In the calculated order, spins are opposed in all of the Mn–Mn pairs at 5.07 Å. The real crystal's pattern can be another.", "Spin–orbit coupling is added to the collinear state by second variation. In r²SCAN the spin moments within atomic spheres are Mn ±4.26 μB. Without spin–orbit coupling, and on a rough k-mesh, the gap is about 1.6 eV.", "The remaining notes are on the crystal's structure and ground state.", "Another structure of this formula, one from the Materials Project in space group C2/m, lies 50 meV per atom below the crystal."]}, "run_times": {"this_property": ["r²SCAN single point with force-theorem magnetic anisotropy (14 atoms, 3×3×3 k-mesh, spin-polarised): 2.3 min on 4 vCPUs (AMD EPYC)."]}}